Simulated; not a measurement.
{"formula": "K2Ag2NpSe4", "space_group": "C2/m", "property": "altermagnetism and spin splitting", "method": {"name": "r²SCAN+rVV10", "program": "dft", "known_error": "Its classing of a given order agreed with a second analysis for all 137 antiferromagnets in our tests, so it is as sure as the calculated order and structure."}, "notes": ["These values belong to the calculated collinear order, which may well not be the real one, and another order would have others.", "The values leave out spin–orbit coupling.", "The remaining notes are on the crystal's structure and ground state.", "A partly filled 5f shell has several states in r²SCAN, and a calculation can end in one that is up to 0.1 eV per atom above the lowest, with another gap and another ranking of the magnetic orders.", "The moments on neptunium are the spins alone, without the orbital moment, which opposes the spin and is usually as large or larger. The real moments on neptunium, and their order, may be quite different, or they may vanish.", "r²SCAN puts the filled 5f levels of neptunium too high and the empty ones too low, so the real gap may be much wider than r²SCAN's.", "r²SCAN+rVV10 can choose the wrong magnetic order, or give one to a crystal that really has none."], "values": {"is_altermagnet": false, "largest_spin_moment_within_a_sphere_μB": 3.11}, "structure": {"cell": {"a": 15.285, "b": 4.207, "c": 7.876, "beta": 110.7}, "sites": [["K", "4i", 0.1345, 0, 0.5718], ["Ag", "4i", 0.3174, 0, 0.016], ["Np", "2a", 0, 0, 0], ["Se", "4i", 0.195, 0, 0.2036], ["Se", "4i", 0.4905, 0, 0.2436]], "relaxed_in": "r²SCAN+rVV10", "starting_structure": "a calculated one from the Alexandria database"}, "ground_state": {"method": "r²SCAN+rVV10", "program": "dft", "energy_above_hull_meV_per_atom": 0, "magnetic_order": "antiferromagnetic"}, "notes_on_the_results": {"notes": ["In the calculated order, spins are opposed in all of the Np–Np pairs at 4.21 Å. The real crystal's pattern can be another.", "It isn't an altermagnet, since a translation takes one spin's atoms to the other's, which makes the two spins' bands the same at every k-point. None of the orders that were searched is one."]}}